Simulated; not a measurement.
{"formula": "NaCuRhCl6", "space_group": "C2/c", "property": "orbital make-up of the electronic states", "method": {"name": "r²SCAN+U (U = 3 eV on Cu), with Löwdin's projections of the states", "program": "our DFT code", "known_error": "In our tests on eleven compounds of Cr to Ni, VASP's U, which acts on other orbitals than our DFT code's, gave the d states 1 to 9 points more of the valence edge, in one made the lowest empty state another band's, and moved the d states' centre up by up to 0.4 eV and the anion's p down by up to 0.6 in the five where those were compared, while another choice of orbitals often changes a share by 10 to 60% of itself."}, "notes": ["Our DFT code projects the states on free atoms' orbitals, made orthogonal by Löwdin's method, and our own script averages over energy, so counts and shares are approximate.", "A shell's centre is the mean energy of the middle 80% of its filled states, over all its element's atoms, and its marks are the means around their 10% and 90% points. Its count includes its share of the bonds, so a formally empty shell has one too.", "Energies are from the valence-band top, and states are counted down to −12 eV, or −17 for Cl 3p. A shell may have gaps between its marks, so its centre is a mean and needn't be a level. Weight in a distant band can pull a mark far out, and the centre too.", "The U lowers the filled states of the shell that it acts on and raises the empty ones, so these figures depend on its size.", "The shares of the highest filled and the lowest empty state are means over any states that are degenerate with them. Those within 0.3 eV can differ, since a flatter band nearby can outweigh that state.", "The rest of the states lies in shells that aren't named, such as most elements' outer s, or in no orbital, as between the atoms. Most metals' empty p shells aren't projected on, so their neighbours' counts and shares take in part of that weight.", "The remaining notes are on the crystal's structure and ground state.", "In our tests on five chlorides and bromides, the gap in r²SCAN with a U was up to 1.5 eV too narrow.", "r²SCAN+U can choose the wrong magnetic order, or give one to a crystal that really has none.", "Where Cu is beyond divalent, the gap and the moments can be false: r²SCAN with a U gave both to LaCuO₃, whose films are paramagnetic metals (Wang et al., arXiv:2504.07369, 2025).", "With a U, an order of the d orbitals can distort a crystal far more than it really does."], "caution": "The crystal's structure or ground state is in some doubt; see the notes after the results.", "values": {"filled_shells": {"Cu 3d": {"electrons_per_atom": 9.3, "centre_eV": -3.91, "lower_mark_eV": -5.3, "upper_mark_eV": -2.0}, "Rh 4d": {"electrons_per_atom": 7.6, "centre_eV": -2.15, "lower_mark_eV": -4.7, "upper_mark_eV": -0.2}, "Cl 3p": {"electrons_per_atom": 5.4, "centre_eV": -2.71, "lower_mark_eV": -4.8, "upper_mark_eV": -0.8}}, "shares_within_0.3_eV_of_the_valence_band_top_percent": {"Rh 4d": 51, "Cl 3p": 46, "Cu 3d": 2, "the rest": 1}, "shares_within_0.3_eV_of_the_conduction_band_bottom_percent": {"Cu 3d": 57, "Cl 3p": 37, "Rh 4d": 4, "the rest": 3}, "shares_of_the_highest_filled_state_percent": {"Cl 3p": 50, "Rh 4d": 47, "Cu 3d": 3, "the rest": 1}, "shares_of_the_lowest_empty_state_percent": {"Cu 3d": 58, "Cl 3p": 36, "Rh 4d": 3, "the rest": 3}}, "structure": {"cell": {"a": 6.084, "b": 10.871, "c": 12.215, "beta": 91.14}, "sites": [["Na", "4a", 0, 0, 0], ["Cu", "4e", 0, 0.3283, 0.25], ["Rh", "4e", 0, 0.6649, 0.25], ["Cl", "8f", 0.1431, 0.4914, 0.6423], ["Cl", "8f", 0.1821, 0.1842, 0.6453], ["Cl", "8f", 0.1894, 0.1765, 0.1336]], "relaxed_in": "r²SCAN+U (U = 3 eV on Cu)", "starting_structure": "a calculated one from the Alexandria database"}, "ground_state": {"method": "r²SCAN+U", "program": "our DFT code", "energy_above_hull_meV_per_atom": 34, "magnetic_order": "antiferromagnetic", "kind_of_order_is_decided_in_this_method": false}, "notes_on_the_results": {"notes": ["The remaining notes are on the crystal's structure and ground state.", "The crystal's relaxation began in space group P-31c with 18 atoms in the primitive cell, and didn't keep that symmetry.", "The magnetic order is undecided, since the lowest states are too close to rank with confidence.", "The gap depends on the order: in r²SCAN+U and on the same k-points, another state, with a net moment of 1.0 μB per formula unit, has a gap that is 0.06 eV narrower.", "The electrons with a U may settle in several states, and this is the lowest that a search found in this cell."]}, "run_times": {"this_property": ["Our DFT code, r²SCAN+U single point with density of states (18 atoms, 108 k-points, 605-point k-mesh for the density of states, spin-polarised): 6.4 min on 16 vCPUs (Intel Xeon)."]}}